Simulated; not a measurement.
{"formula": "LiAcCl4", "space_group": "I4_1/a", "property": "refractive index and optical absorption", "method": {"name": "r²SCAN+rVV10 by independent particles, moved to HSE06's gap, without excitons, local fields, phonons or spin–orbit coupling", "program": "dft", "known_error": "In our tests on 54 crystals with direct gaps over 1.2 eV, it missed the refractive index measured below the gap by 3% on average, while Abbe numbers were about a quarter too high, and absorption near the edge was often only half the measured."}, "notes": ["The onsets rest on HSE06's gap, which is too narrow in such halides, and leave out excitons, which lower a real edge and so take back part of that error. In our tests on five, that gap lay from 1.5 eV under the measured edge of absorption to 0.3 above it.", "Coordinates of k are in the reciprocal axes of the conventional cell.", "The remaining notes are on the crystal's structure and ground state.", "The gap of a halide in r²SCAN+rVV10 is typically 25 to 35% too narrow, by our tests."], "values": {"refractive_index_at_long_wavelengths": 1.76, "electronic_permittivity": 3.11, "refractive_index_at_589_nm": 1.79, "refractive_index_at_589_nm_by_polarisation": {"across c": 1.78, "along c": 1.8}, "birefringence_at_long_wavelengths": 0.018, "birefringence_at_589_nm": 0.019, "abbe_number": 47, "onset_of_direct_absorption_at_1_per_μm_eV": 6.96, "onset_above_band_gap_eV": 0.07, "onset_of_direct_absorption_at_10_per_μm_eV": 7.01, "direct_absorption_at_589_nm_per_μm": 0, "efficiency_of_an_ideal_solar_cell_0.5_μm_thick_by_direct_absorption_percent": 0.0}, "structure": {"origin_choice": 2, "cell": {"a": 6.648, "c": 14.054}, "sites": [["Li", "4a", 0, 0.25, 0.125], ["Ac", "4b", 0, 0.25, 0.625], ["Cl", "16f", 0.1611, 0.0185, 0.7932]], "relaxed_in": "r²SCAN+rVV10", "starting_structure": "a guess, made by putting other elements into another crystal's structure, and relaxing or resizing it with learned potentials"}, "ground_state": {"method": "r²SCAN+rVV10", "program": "dft", "energy_above_hull_meV_per_atom": 30, "magnetic_order": "none"}, "notes_on_the_results": {"notes": ["Every transition is moved up by 0.86 eV, which makes the least direct gap 6.96 eV, as in HSE06. The band gap in HSE06 is 6.89 eV, and without phonons nothing is absorbed between the two.", "The transition across r²SCAN+rVV10's least direct gap, at a point near k = (0.01, 0.01, 0.7), is weak: its Kane energy 2|p|²/m is 0.51 eV, as a mean over polarisations (0.76 across c and 0.00 along c). That is summed over the 2 transitions within about 0.03 eV of the lowest. The first transition at that point whose mean Kane energy is 1 eV or more lies 1.31 eV higher. But absorption is strong just above that gap, so the transition across the least direct gap doesn't describe the edge.", "The polarisations' onsets lie close together: their spread, from where one reaches 1 per μm to where all do, is 0.01 eV.", "Up to 14 eV, the mean ε₂, smoothed by 0.1 eV, has a peak of 7.1 at 9.2 eV.", "Spin–orbit coupling, which is left out, narrows the band gap by 0.06 eV, but hardly changes the least direct one."]}, "run_times": {"this_property": ["HSE06 single point with band energies (12 atoms, 16 k-points, bands at 5 k-points): 20 s on 16 vCPUs (AMD EPYC).", "r²SCAN+rVV10 single point with independent-particle optics, 2 runs (12 atoms, 75 k-points): 54 s (1 k-point for the optics, 60 empty bands) and 6.5 min (85 empty bands, k·p interpolation between the k-points) on 4 vCPUs (Intel Xeon).", "Together these used 35 vCPU-minutes."]}}